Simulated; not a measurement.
{"series": "dissociative adsorption, as the site changes (reaction: BCl₃(g) → BCl₂* + Cl*; crystal: Si; face: (001)-2×1; cover of the other sites: H)", "what_changes": "the site", "about": "These values are gathered from the members' own records, and the series may have further members that aren't given here. A pair of members is compared in the methods that have both. The methods disagree on it if two put it in opposite orders, each by more than any stated margin, and it's otherwise too close to tell if one is within that margin. Signs are counted likewise. A percentage is null where the mean size is within the margin. Agreement between methods doesn't show that they're right.", "quantities": [{"quantity": "the largest rise on the whole way from the reactants to the products, any desorption included, in eV", "methods_and_checks": [{"for": ["at neighbouring atoms of two dimers in one row (bare Si and bare Si)"], "about": "Plane-wave PAW DFT on slabs in the DFT code, with no zero-point terms. A learned potential proposed the structures, r²SCAN+rVV10 converged them, and any other method is a single point on those. This sort of step missed our check against measurements. Against 3 measured activation energies of hydrides' and HCl's sticking on Si(001) and Ge(001), with zero-point terms added and the lowest of our mechanisms for each, r²SCAN+rVV10 was off by 0.33 eV on average (98% of their mean size), and too low in each. On the same structures the error was 0.26 eV (77%) in HSE06-D3(BJ), 0.21 eV (62%) in rev-vdW-DF2, 0.19 eV (57%) in RPBE. An apparent activation energy of sticking is only a rough measure of the saddle's energy from the gas. RPBE has no dispersion term, so can put a state that dispersion binds, as it does a large adsorbed molecule, far too high. The methods' agreement is therefore also counted without it."}, {"for": ["at the two atoms of one dimer (bare Si and bare Si)"], "about": "Plane-wave PAW DFT on slabs in the DFT code, with no zero-point terms. A learned potential proposed the structures, r²SCAN+rVV10 converged them, and any other method is a single point on those. This sort of step missed our check against measurements. Against 3 measured activation energies of hydrides' and HCl's sticking on Si(001) and Ge(001), with zero-point terms added and the lowest of our mechanisms for each, r²SCAN+rVV10 was off by 0.33 eV on average (98% of their mean size), and too low in each. On the same structures the error was 0.26 eV (77%) in HSE06-D3(BJ), 0.21 eV (62%) in rev-vdW-DF2, 0.19 eV (57%) in RPBE. An apparent activation energy of sticking is only a rough measure of the saddle's energy from the gas. RPBE has no dispersion term, so can put a state that dispersion binds, as it does a large adsorbed molecule, far too high. The methods' agreement is therefore also counted without it. A value “on a cluster” is a hybrid's on the slab, corrected to the named method on a cluster that is cut from it, and so isn't independent of that hybrid's."}], "members": [{"member": "at neighbouring atoms of two dimers in one row (bare Si and bare Si)", "note": "No saddle was found.", "r²SCAN+rVV10": 0.0}, {"member": "at the two atoms of one dimer (bare Si and bare Si)", "note": "No saddle was found.", "r²SCAN+rVV10": 0.0}]}, {"quantity": "the reaction energy, in eV", "methods_and_checks": [{"for": ["at neighbouring atoms of two dimers in one row (bare Si and bare Si)"], "about": "Plane-wave PAW DFT on slabs in the DFT code, with no zero-point terms. A learned potential proposed the structures, r²SCAN+rVV10 converged them, and any other method is a single point on those. This sort of step missed our check against measurements. Against 3 measured activation energies of hydrides' and HCl's sticking on Si(001) and Ge(001), with zero-point terms added and the lowest of our mechanisms for each, r²SCAN+rVV10 was off by 0.33 eV on average (98% of their mean size), and too low in each. On the same structures the error was 0.26 eV (77%) in HSE06-D3(BJ), 0.21 eV (62%) in rev-vdW-DF2, 0.19 eV (57%) in RPBE. An apparent activation energy of sticking is only a rough measure of the saddle's energy from the gas. RPBE has no dispersion term, so can put a state that dispersion binds, as it does a large adsorbed molecule, far too high. The methods' agreement is therefore also counted without it."}, {"for": ["at the two atoms of one dimer (bare Si and bare Si)"], "about": "Plane-wave PAW DFT on slabs in the DFT code, with no zero-point terms. A learned potential proposed the structures, r²SCAN+rVV10 converged them, and any other method is a single point on those. This sort of step missed our check against measurements. Against 3 measured activation energies of hydrides' and HCl's sticking on Si(001) and Ge(001), with zero-point terms added and the lowest of our mechanisms for each, r²SCAN+rVV10 was off by 0.33 eV on average (98% of their mean size), and too low in each. On the same structures the error was 0.26 eV (77%) in HSE06-D3(BJ), 0.21 eV (62%) in rev-vdW-DF2, 0.19 eV (57%) in RPBE. An apparent activation energy of sticking is only a rough measure of the saddle's energy from the gas. RPBE has no dispersion term, so can put a state that dispersion binds, as it does a large adsorbed molecule, far too high. The methods' agreement is therefore also counted without it. A value “on a cluster” is a hybrid's on the slab, corrected to the named method on a cluster that is cut from it, and so isn't independent of that hybrid's."}], "members": [{"member": "at neighbouring atoms of two dimers in one row (bare Si and bare Si)", "r²SCAN+rVV10": -2.56, "HSE06-D3(BJ)": -2.7, "rev-vdW-DF2": -2.55, "RPBE": -1.86, "ωB97M-V": -2.95}, {"member": "at the two atoms of one dimer (bare Si and bare Si)", "r²SCAN+rVV10": -2.49, "HSE06-D3(BJ)": -2.59, "rev-vdW-DF2": -2.3, "RPBE": -1.64, "ωB97M-V on a cluster": -2.59}], "agreement": {"margin": 0.03, "all methods but RPBE and ωB97M-V on a cluster": {"on_each_member's_sign": {"agree": 2, "disagree": 0}, "on_each_pair's_order": {"agree": 1, "disagree": 0}}, "all methods": {"on_each_member's_sign": {"agree": 2, "disagree": 0}, "on_each_pair's_order": {"agree": 1, "disagree": 0}}, "HSE06-D3(BJ) against r²SCAN+rVV10": {"on_each_member's_sign": {"agree": 2, "disagree": 0}, "on_each_pair's_order": {"agree": 1, "disagree": 0}, "mean_difference": -0.12, "mean_absolute_difference_as_percent_of_the_mean_size": 4.8, "mean_absolute_difference_in_changes_between_members_as_percent_of_their_mean_size": 57.1}, "rev-vdW-DF2 against r²SCAN+rVV10": {"on_each_member's_sign": {"agree": 2, "disagree": 0}, "on_each_pair's_order": {"agree": 1, "disagree": 0}, "mean_difference": 0.1, "mean_absolute_difference_as_percent_of_the_mean_size": 4.0, "mean_absolute_difference_in_changes_between_members_as_percent_of_their_mean_size": 257.1}, "RPBE against r²SCAN+rVV10": {"on_each_member's_sign": {"agree": 2, "disagree": 0}, "on_each_pair's_order": {"agree": 1, "disagree": 0}, "mean_difference": 0.775, "mean_absolute_difference_as_percent_of_the_mean_size": 30.7, "mean_absolute_difference_in_changes_between_members_as_percent_of_their_mean_size": 214.3}}}]}